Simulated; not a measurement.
{"formula": "Gd4N2S3", "space_group": "C2/m", "property": "magnetic ground state among collinear orders", "method": {"name": "r²SCAN", "program": "dft", "known_error": "On compounds whose moments are Gd's in our tests, it told rightly whether a magnet has a net moment or is an antiferromagnet in 74 of 88, and gave a net moment to 14 of the 68 antiferromagnets. Its competing phases and elements may have used any of our builds. Put on one zero, their energies agreed within 0.13 meV per atom in nine of ten, but about one magnetic run in fifty ended in another state."}, "notes": ["The moments are spins alone, and a site's is that within a sphere whose radius is about 0.4 of its atom's shortest bond.", "A label such as Gd1 counts that element's sites, in the structure's order.", "The gap in r²SCAN is typically 20 to 30% too narrow, by our tests."], "caution": "Some of these results are doubtful; see the notes after them.", "structure": {"cell": {"a": 13.08, "b": 3.879, "c": 10.012, "beta": 129}, "sites": [["Gd", "4i", 0.2437, 0, 0.353], ["Gd", "4i", 0.437, 0, 0.1445], ["N", "4i", 0.3547, 0, 0.6396], ["S", "2a", 0, 0, 0], ["S", "4i", 0.1698, 0, 0.7803]], "relaxed_in": "r²SCAN", "starting_structure": "a calculated one, made by putting other elements into a structure from the Materials Project or the Crystallography Open Database and relaxing it with the learned potential PET-OMat"}, "values": {"magnetic_order": "antiferromagnetic", "kind_of_order_is_decided_in_this_method": true, "net_moment_μB_per_formula_unit": 0.0, "site_moments_μB": {"Gd1": [6.84, -6.84], "Gd2": [6.8, -6.8]}, "list_of_orders": [{"order": "the ground state's order (spins opposed in all of the Gd1–Gd1 pairs at 3.44 Å, all of the Gd1–Gd2 pairs at 3.70 Å, none at 4.04 Å, all of the Gd2–Gd2 pairs at 4.13 Å, all at 5.67 Å, all of the Gd1–Gd2 pairs at 5.70 Å and all of the Gd1–Gd1 pairs at 5.82 Å)", "energy_meV_per_magnetic_atom": -4.3}, {"order": "spins opposed in none of the Gd1–Gd1 pairs at 3.44 Å, all of the Gd1–Gd2 pairs at 3.70 Å, all at 4.04 Å, all of the Gd2–Gd2 pairs at 4.13 Å, all at 5.67 Å, all of the Gd1–Gd2 pairs at 5.70 Å and all of the Gd1–Gd1 pairs at 5.82 Å", "energy_meV_per_magnetic_atom": -4.0}, {"order": "spins opposed in half of the Gd1–Gd1 pairs at 3.44 Å, half of the Gd1–Gd2 pairs at 3.70 Å, all at 4.04 Å, none of the Gd2–Gd2 pairs at 4.13 Å, all at 5.67 Å, all of the Gd1–Gd2 pairs at 5.70 Å and all of the Gd1–Gd1 pairs at 5.82 Å", "energy_meV_per_magnetic_atom": -4.0}, {"order": "parallel spins", "energy_meV_per_magnetic_atom": 0}]}, "ground_state": {"method": "r²SCAN", "program": "dft", "energy_above_hull_meV_per_atom": 0}, "notes_on_the_results": {"notes": ["By their coarse meshes of k-points, the list's energies can be several meV off.", "Learned potentials relaxed some other structures of this formula and put them higher, and DFT didn't calculate them, so one may still be lower.", "Spins are opposed in all of the Gd1–Gd1 pairs at 3.44 Å and in all of the Gd1–Gd2 pairs at 3.70 Å. The spins form alternating (001) layers, 1.6 to 2.3 Å apart. The pairs that S bridges at over 140° are Gd–S–Gd at 5.67 to 5.82 Å (172 to 180°), all opposed.", "This is the lowest state found from 26 collinear starts. The list's distances and energies, per Gd, are from rougher runs with fewer k-points, on the structure relaxed from parallel spins. With the full k-points, and relaxed only where that promised a gain, this state lies 4.3 meV per Gd below parallel spins. Relaxing this order promised next to no gain, so its structure is the one to which the parallel start relaxed. The list leaves out further states, from −4.0 up."]}}